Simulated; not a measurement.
{"formula": "SiSe2", "space_group": "I-42d", "property": "point defect", "of": {"defect": "Al on Si's site"}, "method": {"name": "DD-RSH-CAM supercell at one k-point, with the atoms held where r²SCAN+rVV10 left them after a search in PBEsol, and corrected for its size", "program": "VASP 6.6.1, with our DFT code for the band gap and the permittivities, and pydefect 0.10.1 for the correction", "known_error": "Four deep acceptors' levels were 0.4 to 1.2 eV deeper than measured."}, "notes": ["Charges from +1 to −1 were calculated, in a supercell of 48 atoms whose images lie 11.6 Å apart. There, at one mean-value k-point, away from Γ, VASP relaxed nine defect structures with PBEsol, and then, with r²SCAN+rVV10, the best at each charge that the defect held. A relaxation stops, often at its first step in the second functional, once it is predicted to gain under 4 meV more in the first or 8 meV in the second, and that gain is counted. One that runs out of steps may have up to 50 meV left. The size correction (after Kumagai and Oba) uses a static permittivity of 7.8 to 8.6 by axis.", "VASP then ran DD-RSH-CAM on four of the defect's structures and on the perfect cell, with the atoms held. Those are the states that were stable in r²SCAN or might become so, and the hybrid hasn't tested any other charge. The valence-band top is the perfect cell's highest level, moved by r²SCAN's step from its k-point to the true top, and the gap of 3.7 eV is DD-RSH-CAM's by our DFT code. DD-RSH-CAM's share of exact exchange falls from 100% at short range to 17% at long range, which is the inverse of the crystal's electronic permittivity, and is half way between at 0.4 Å.", "The remaining notes are on the crystal's structure and ground state.", "The gap in r²SCAN+rVV10 is typically 20 to 30% too narrow, by our tests."], "caution": "Some of these results are doubtful; see the notes after them.", "structure": {"cell": {"a": 5.784, "c": 9.17}, "sites": [["Si", "4a", 0, 0, 0], ["Se", "8d", 0.2334, 0.25, 0.125]], "relaxed_in": "r²SCAN+rVV10", "starting_structure": "a calculated one from the Alexandria database"}, "values": {"stable_charges": null, "transition_levels": null}, "ground_state": {"method": "r²SCAN+rVV10", "program": "our DFT code", "energy_above_hull_meV_per_atom": 0, "magnetic_order": "none"}, "notes_on_the_results": {"notes": ["Its levels in DD-RSH-CAM aren't settled, since at a charge of +1 a carrier has a wide orbital, which in so small a cell gains up to 0.3 eV too much by exchange with itself.", "Counting from the valence-band top, the study from r²SCAN+rVV10's energies, in HSE06's gap of 3.3 eV, has (0/−1) at 0.56 eV. That puts (0/−1) 2.71 eV below HSE06's conduction-band bottom. That study's energy at a charge of 0 isn't plain r²SCAN's, whose self-interaction tends to spread a carrier. The trapped hole's energy is taken from its orbital, as calculated in the same structure without that carrier.", "These further numbers aren't settled. By DD-RSH-CAM's own states, at +1, 0 and −1, (+1/0) lies 0.13 eV above the valence-band top, and (0/−1) lies 0.51 eV above the valence-band top. The energy of so spread a hole depends on the cell. At its one k-point, the perfect crystal's highest filled level lies 0.12 eV below the valence-band top, and the hole gains up to 0.28 eV by exchange with itself.", "Another form of this crystal is 4 meV per atom lower, so this one may be unstable to a distortion that this supercell can't hold."]}, "run_times": {"this_property": ["Our DFT code, r²SCAN DFPT permittivity and Born charges with their ground state (6 atoms, 5×5×5 k-mesh, further k-points of its own for the field's response): 22 s on 4 vCPUs (Intel Xeon).", "Our DFT code, RPA@r²SCAN dielectric matrix at one q-point with its ground state (6 atoms, 4 k-points, 640 empty bands, 150 eV screening cutoff): 15 s on 16 vCPUs (Intel Xeon).", "Our DFT code, DD-RSH-CAM single point (6 atoms, 75 k-points): 30 s on 16 vCPUs (Intel Xeon).", "Our DFT code, DD-RSH-CAM's screened stand-in single point with band energies (6 atoms, 75 k-points, bands at 4 k-points): 40 s on 16 vCPUs (Intel Xeon).", "Our DFT code, r²SCAN single point, 2 runs (6 atoms): 6 s (75 k-points) and 8 s (245 k-points) on 4 vCPUs (AMD EPYC).", "Our DFT code, r²SCAN single point with band energies, 3 runs (6 atoms, 75 k-points): from 7 s (bands at 17 k-points) to 12 s (bands at 60 k-points) on 4 vCPUs (AMD EPYC), summing to 27 s.", "Our DFT code, HSE06 single point with band energies (6 atoms, 75 k-points, bands at 4 k-points): 46 s on 16 vCPUs (Intel Xeon).", "Our DFT code, r²SCAN single point with band energies (6 atoms, 5×5×5 k-mesh, bands at 4 k-points): 12 s on 4 vCPUs (Intel Xeon).", "Our DFT code, r²SCAN DFPT Γ-point phonons, permittivity and Born charges with their ground state (6 atoms, 5×5×5 k-mesh, further k-points of its own for the field's response): 9 s on 16 vCPUs (AMD EPYC).", "pydefect, finite-size charge corrections, 15 runs: 2 to 3 s each on 4 vCPUs, summing to 36 s.", "Its runs, timed or not, include those on the perfect crystal, and the semilocal search for the defect's structures."]}}